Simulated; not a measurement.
{"step": "CH3C(N)N* → CH3CN* + N*", "face": "CoAl(110)", "about": "Part of a network of reactions for the thermal atomic layer deposition of CoAl on itself. The slab was cut from the crystal at rev-vdW-DF2's lattice (a = 2.839 Å), and is 6.2 Å thick, with its lowest 50% of atoms held and Al and Co outermost. It's the face that NiAl and RhAl have lowest in rev-vdW-DF2, and its surface energy is 5% above that of CoAl's own lowest, (210), at the middle of the film's range of chemical potentials. In rev-vdW-DF2's tests of this slab with Cl, CO and an adatom, a finer k-mesh than the energies' moved an energy of adsorption by up to 0.02 eV (0.8%), a wider cell (where the site was the same) by 0.006 eV (0.3%), and more held layers by 0.04 eV (1.9%), where the percentages are of those energies' mean size. The clean slab has no moment in rev-vdW-DF2, but r²SCAN+rVV10 has a magnetic state that is 41 meV an atom lower, which isn't used.", "method": "Plane-wave PAW DFT in our DFT code. rev-vdW-DF2 made the structures and vibrations, from starts that learned potentials proposed, and r²SCAN+rVV10, optB88-vdW and RPBE are single points on those structures. optB88-vdW is close kin to rev-vdW-DF2, so their agreement shows little, and RPBE has no dispersion, so it binds large fragments too weakly. A star marks what is adsorbed. Each fragment is alone in its cell on a clean face, where a film that grows is crowded and rough. Energies are electronic, with no zero-point energy unless they say so. The slab is Al32Co32, with its lowest 32 atoms held, in a cell of 0.91 nm² by 22.5 Å, with a dipole correction. Its k-mesh is 2×2 shifted for structures and 3×3 shifted for energies, which are extrapolated from a Gaussian smearing of 0.2 eV. Each energy had a search for lower electronic states. rev-vdW-DF2's also tested for a magnet, and the other methods have spin only where it found one. Wavenumbers are with the slab held still, so by the reduced mass the stretch of a bond to one of its atoms is too low, by up to about half where that atom is much the lighter. Reactants and products are each at their lowest found, and apart, from runs that aren't among those timed here. Atoms count as bonded within 1.22 times the sum of their covalent radii plus 0.1 Å, and hollows of different stacking aren't told apart.", "search": "The learned potential PET-MAD began 18 scans and 40 guesses with the bonds half made, and refined the lowest, which it also tried at 24 other places. Another learned potential climbed from 32 copies of the lowest tops. DFT tried 3 of the lowest paths, and a lower one may exist. Moves between sites and conformers are taken to be faster than the step. One calculator jumped between all these structures, which is the likely cause of any warning on its trajectory's energy.", "known_errors": ["Against 15 barriers of small molecules on Ru, Rh, Ir and NiAl, derived from measurements (three are those of functionals that match molecular beams, one of them RPBE), the mean absolute error was 0.41 eV (46% of the mean size) in rev-vdW-DF2, 0.50 (55%) in r²SCAN+rVV10, 0.35 (39%) in optB88-vdW and 0.16 (18%) in RPBE. On average rev-vdW-DF2 put the 7 from the gas 0.56 eV (77%) too low, the 5 splittings on the surface 0.29 eV (31%) too low and the 3 recombinations 0.28 eV (22%) too high. In rev-vdW-DF2, 29 differences between them of over 0.2 eV (0.87 on average) were 58% off, and 86% had the right sign. So rev-vdW-DF2 missed our pass mark (0.2 eV and 25%, with differences under 50% off and 85% right in sign). RPBE met it. Trends between faces are barely tested. No measured case had a halogen, a precursor or a large ligand, or was on Mo or a silicide.", "A random 162 steps were searched again on PET-MAD alone, about three times as hard and from another seed. In rev-vdW-DF2 its top was over 0.1 eV lower (about 14% of a typical barrier) in 24, and that much higher in 11. Only 10 of the lower ones were converged saddles that lead to the products, and those were at most 0.5 eV lower.", "As a test of the program alone, VASP made r²SCAN+rVV10 single points on the same structures for 1099 steps of smaller fragments without spin. Its barriers differed from our DFT code's by a mean 0.004 eV (0.6% of their mean size), and by at most 0.03."], "outcome": "The top is a saddle that was converged on DFT's forces, with a negative curvature along its mode. DFT relaxations from its two sides gave the structures before and after it. Those could stop at 0.05 eV/Å, so either may be a shelf and no true minimum.", "top_above_the_reactants_eV": {"rev-vdW-DF2": 1.26, "r²SCAN+rVV10": 1.21, "optB88-vdW": 1.23, "RPBE": 1.25, "range": "0.05 eV, 4% of their mean size (0.05 eV without RPBE)"}, "reaction_energy_eV": {"rev-vdW-DF2": -0.44, "r²SCAN+rVV10": -0.68, "optB88-vdW": -0.37, "RPBE": -0.32, "range": "0.36 eV, 80% of their mean size (0.31 eV without RPBE)", "signs": "agree"}, "rates": {"about": "By transition-state theory, at kT/h over the highest in free energy of the top and the two sides, with no tunnelling, diffusion or count of equivalent paths. Where two fragments meet, a constant is per site, and is to be multiplied by both coverages. The adsorbate's atoms vibrate harmonically on a rigid slab, with imaginary modes and those under 50 cm⁻¹ raised to that, which understates the entropy of what is loosely bound.", "°C": [200, 300, 400], "forward": {"rev-vdW-DF2_zero_point_change_to_the_top_eV": -0.09, "rev-vdW-DF2_prefactor_over_the_top_at_300_°C_per_s": "3.3e+13", "log10_rate_constant_per_s": {"rev-vdW-DF2": [1.0, 3.2, 4.8], "r²SCAN+rVV10": [1.5, 3.7, 5.2], "optB88-vdW": [1.3, 3.5, 5.1], "RPBE": [1.0, 3.3, 4.9], "range": [0.5, 0.5, 0.4], "range_without_RPBE": [0.5, 0.5, 0.4]}}, "backward": {"rev-vdW-DF2_zero_point_change_to_the_top_eV": -0.04, "rev-vdW-DF2_prefactor_over_the_top_at_300_°C_per_s": "1.1e+13", "log10_rate_constant_per_s": {"rev-vdW-DF2": [-4.7, -1.6, 0.6], "r²SCAN+rVV10": [-6.7, -3.2, -0.8], "optB88-vdW": [-3.6, -0.7, 1.4], "RPBE": [-3.3, -0.4, 1.6], "range": [3.4, 2.8, 2.4], "range_without_RPBE": [3.1, 2.5, 2.2]}}}, "in_rev-vdW-DF2": {"apart": {"CH3C(N)N*": "C to 1 Co; N to 2 Al and 1 Co; N to 1 Al and 2 Co", "CH3CN*": "C to 1 Al and 2 Co; N to 1 Al and 2 Co", "N*": "N to 3 Al and 2 Co"}, "along_the_path": {"before": {"eV_against_the_top_on_the_structures_mesh": -1.29, "parting_C5–N6_Å": 1.38, "bonded": "C to 1 Co; N to 2 Al and 1 Co; N to 1 Al and 2 Co"}, "top": {"eV_against_the_top_on_the_structures_mesh": 0.0, "parting_C5–N6_Å": 2.03, "bonded": "C to 1 Co; N to 2 Al and 1 Co; N to 1 Al and 2 Co"}, "after": {"eV_against_the_top_on_the_structures_mesh": -0.56, "parting_C5–N6_Å": 3.0, "bonded": "C to 1 Al and 1 Co; N to 2 Al and 3 Co; N to 1 Al and 2 Co"}}, "at_the_top": {"bonds_to_the_slab_Å": {"C5–Co(s)": [1.92], "N6–Al(s)": [1.85, 1.86], "N6–Co(s)": [2.04], "N7–Co(s)": [1.9, 2.15], "N7–Al(s)": [2.04]}, "own_bonds_Å": {"C1–H2": 1.1, "C1–H3": 1.1, "C1–H4": 1.09, "C1–C5": 1.48, "C5–N7": 1.28}, "bader_charge_e": -2.32, "bader_charges_e": {"C1": 0.07, "H2": 0.05, "H3": 0.04, "H4": 0.04, "C5": 0.57, "N6": -1.66, "N7": -1.44}, "work_function_eV": {"clean": 5.0, "with_it": 4.37}, "d_band_centre_of_the_bonded_atoms_when_clean_eV": -0.72, "largest_move_of_a_slab_atom_Å": 0.26, "wavenumbers_cm-1": "390i 105 145 162 243 275 326 393 430 505 665 918 955 1028 1338 1400 1412 1515 2931 2987 3054", "structure_Å": "C1 0.00 0.00 3.00; H2 0.03 -0.80 3.76; H3 -0.80 0.71 3.28; H4 0.96 0.52 2.99; C5 -0.31 -0.57 1.67; N6 1.40 -1.31 0.88; N7 -1.33 -1.20 1.20; Co(s) 0.02 -0.25 -0.19; Al(s) 0.71 -2.78 0.00; Al(s) 2.49 -0.04 0.07; Al(s) -2.63 -0.15 0.03; Co(s) -1.70 -2.51 -0.12"}}, "run_times": ["a search for a fragment's poses with the learned potential PET-MAD (71 atoms): 376 s on 16 vCPUs (Intel Xeon).", "a search for a step's saddles with the learned potential PET-MAD (71 atoms): 379 s on 16 vCPUs (AMD EPYC).", "rev-vdW-DF2 search for a saddle and its ends in our DFT code, with the learned potential PET-MAD choosing the steps (71 atoms): 926 s on 16 vCPUs (Intel Xeon).", "rev-vdW-DF2 relaxation of a slab in our DFT code (64 atoms): 17 s on 16 vCPUs (AMD EPYC).", "rev-vdW-DF2 single point on a slab in our DFT code, with a search for lower electronic states, 3 runs (64 to 71 atoms): 11 to 480 s each on 16 vCPUs (AMD EPYC).", "r²SCAN+rVV10 single point on a slab in our DFT code, with a search for lower electronic states, 2 runs (64 to 71 atoms): 62 to 79 s each on 16 vCPUs (AMD EPYC).", "optB88-vdW single point on a slab in our DFT code, with a search for lower electronic states, 2 runs (64 to 71 atoms): 23 s each on 16 vCPUs (AMD EPYC).", "RPBE single point on a slab in our DFT code, with a search for lower electronic states, 2 runs (64 to 71 atoms): 15 to 20 s each on 16 vCPUs (AMD EPYC).", "searches for saddles and their ends with a learned potential, and not DFT (71 atoms): 6 s on one shared H100.", "rev-vdW-DF2 force constants of an adsorbate by finite differences in our DFT code, 2 runs (71 atoms): 250 to 287 s each on 16 vCPUs (AMD EPYC, Intel Xeon)."]}